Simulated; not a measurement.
{"formula": "SmAuAl", "space_group": "Pnma", "property": "surface energy and work function", "of": {"face": "(1 0 0)", "termination": "Sm, with Al at 1.21 Å beneath it as cut"}, "method": {"name": "r²SCAN on a slab", "program": "our DFT code", "known_error": "In our r²SCAN tests, work functions were 0.2 eV too low on average and up to 0.7 (37 faces of 16 crystals), and five elements' mean surface energies within 21% of measurement; compounds' are untested."}, "notes": ["The surface stress is rough: in our test on one face of a metal, it went from 0.8 to 1.9 N/m with the mesh and the thickness.", "The cut parts a slightly buckled plane of atoms, and a face that ends in the whole plane can have very different values.", "The cut breaks 17.1 Sm–Al (3.15 to 3.28 Å), 17.1 Sm–Au (3.26 to 3.47 Å), 11.4 Sm–Sm (3.78 to 3.80 Å) and 5.7 Au–Al (2.81 Å) bonds per nm², for the two new faces together.", "The slab is bare and stoichiometric. A learned potential (PET-OMat) chose its cut and starting positions, from which r²SCAN relaxed it. A reconstruction may have been missed, and no other thickness was tried.", "The values leave out spin–orbit coupling.", "The remaining notes are on the crystal's structure and ground state.", "Sm is calculated as trivalent, with its 4f electrons held in the core, so their moment and levels are left out. Its PAW file is pslibrary's, regenerated with an added f projector that was set by agreement with VASP.", "The ground state's values with spin–orbit coupling are our DFT code's without it, plus the changes that VASP finds in r²SCAN, since our DFT code can't add it with our PAW files that hold 4f electrons in the core."], "caution": "The crystal's structure or ground state is in some doubt; see the notes after the results.", "values": {"surface_energy_J_per_m2": 1.34, "work_function_eV": 2.46, "tensile_surface_stress_averaged_over_directions_N_per_m": 0.5, "outer_atoms_move_out_from_slab_middle_A": {"Sm": -0.3}}, "structure": {"cell": {"a": 7.373, "b": 4.51, "c": 7.782}, "sites": [["Sm", "4c", 0.0082, 0.25, 0.1967], ["Au", "4c", 0.2924, 0.25, 0.9067], ["Al", "4c", 0.1728, 0.25, 0.5793]], "relaxed_in": "r²SCAN", "starting_structure": "a calculated one from the Materials Project", "slab": {"atoms": 24, "thickness_A": 14.7, "surface_cell": {"a": 4.51, "b": 7.78, "gamma": 90.0}}}, "ground_state": {"method": "r²SCAN", "program": "our DFT code", "energy_above_hull_meV_per_atom": 0, "magnetic_order_without_4f_moments": "none"}, "notes_on_the_results": {"notes": ["The remaining notes are on the crystal's structure and ground state.", "Learned potentials relaxed some other structures of this formula and put them higher, and DFT didn't calculate them, so one may still be lower."]}, "run_times": {"this_property": ["The learned potential PET-OMat, first guess at the structure, which DFT may not use (12 atoms): 8 s on 4 vCPUs (Intel Xeon).", "The learned potential PET-OMat, screening and relaxations of candidate slabs, 3 runs (at most 112 atoms): from 48 s (1 face) to 4.6 min (14 faces) on 16 vCPUs (AMD EPYC), summing to 6.3 min.", "Our DFT code, r²SCAN relaxation in a fixed cell (24 atoms, 32 k-points, cell with vacuum, 5 steps): 79 s on 4 vCPUs (Intel Xeon 6975P-C).", "Our DFT code, r²SCAN relaxation in a fixed cell, 3 runs (24 atoms, 40 k-points, cell with vacuum): from 24 s (4 steps) to 36 s (6 steps) on 16 vCPUs (AMD EPYC), summing to 93 s.", "Our DFT code, r²SCAN single point, 2 runs: 61 s (12 atoms, 936 k-points) and 1.8 min (24 atoms, 72 k-points, cell with vacuum) on 4 vCPUs.", "Our DFT code, r²SCAN single point, 5 runs: from 16 s (12 atoms, 756 k-points) to 38 s (24 atoms, 96 k-points, cell with vacuum) on 16 vCPUs (AMD EPYC), summing to 2.2 min.", "Together these used 3.0 vCPU-hours.", "These runs were for 4 cuts of its faces together."]}}